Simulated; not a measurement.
{"formula": "La2VZnN", "space_group": "P4/mmm", "property": "electric field gradients and quadrupole couplings", "method": {"name": "r²SCAN", "program": "dft", "known_error": "In our tests on 74 crystals, none a known magnet or with a U, 83 quadrupole couplings lay typically 10% from the measured ones, but small ones can be far off, and in four salts with nearly degenerate d orbitals Fe's Mössbauer splittings were mostly 1.6 to 3 times too large."}, "notes": ["The gradients are for atoms at rest. Vzz is the tensor's principal value of largest size. A coupling is the size of eQVzz/h, for the isotope's tabulated quadrupole moment Q (Stone, IAEA, INDC(NDS)-0833, 2021).", "The gradients are those of the magnetic state, whose order, uneven filling of the orbitals or slight distortion can give a site a gradient or an asymmetry that the structure's symmetry forbids. Where it makes a site's atoms differ, the largest is given. An NQR line leaves out the hyperfine field of that order, which would split it.", "The remaining notes are on the crystal's structure and ground state.", "r²SCAN can give a metal moments that are too large, or that the real one lacks, and can choose the wrong order."], "caution": "Some of these results are doubtful; see the notes after them.", "structure": {"cell": {"a": 5.305, "c": 3.859}, "sites": [["La", "2e", 0, 0.5, 0.5], ["V", "1a", 0, 0, 0], ["Zn", "1c", 0.5, 0.5, 0], ["N", "1b", 0, 0, 0.5]], "relaxed_in": "r²SCAN", "starting_structure": "a calculated one from the Alexandria database"}, "values": {"sites": {"La": {"Vzz_1e21_V_per_m2": -20.0, "asymmetry": 0.11, "isotope": "139La", "quadrupole_coupling_size_MHz": 99.4, "highest_NQR_line_MHz": 21.3}, "V": {"Vzz_1e21_V_per_m2": -15.8, "asymmetry": 0.0, "Vzz_axis": "along c (towards a neighbouring N)", "isotope": "51V", "quadrupole_coupling_size_MHz": 19.8, "highest_NQR_line_MHz": 4.24}, "Zn": {"Vzz_1e21_V_per_m2": 1.08, "asymmetry": 0.0, "isotope": "67Zn", "quadrupole_coupling_size_MHz": 3.19, "highest_NQR_line_MHz": 0.956}, "N": {"Vzz_1e21_V_per_m2": -3.85, "asymmetry": 0.0, "isotope": "14N", "quadrupole_coupling_size_MHz": 1.9, "highest_NQR_line_MHz": 1.43}}}, "ground_state": {"method": "r²SCAN", "program": "dft", "energy_above_hull_meV_per_atom": 30, "magnetic_order": "antiferromagnetic"}, "notes_on_the_results": {"notes": ["By Löwdin's projections, V's d orbitals hold 3.71 electrons, and dxy + dx²−y² − (dxz + dyz)/2 − dz² is +0.19, with z along the axis of Vzz. These counts move charge from anions to cations, so they compare only between sites with like neighbours, and to about 0.03 electron. A positive imbalance makes Vzz more positive, but uneven p orbitals, which aren't counted, often outweigh it.", "At La, Zn and N, a coarser mesh of k-points may change the gradient by up to a quarter, or by 0.04 × 10²¹ V/m² where it is small."]}, "run_times": {"this_property": ["r²SCAN single point with electric field gradients, 2 runs (10 atoms, spin-polarised): 41 s (882 k-points) and 74 s (1,792 k-points) on 16 vCPUs (AMD EPYC).", "r²SCAN single point (10 atoms, 400 k-points, spin-polarised): 27 s on 16 vCPUs (AMD EPYC).", "Together these used 38 vCPU-minutes."]}}